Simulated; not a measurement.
{"step": "NbCl5* → NbCl4* + Cl*", "face": "NbSi₂(10-12)", "about": "Part of a network of reactions for the thermal atomic layer deposition of NbSi2 on itself. The slab was cut from the crystal at rev-vdW-DF2's lattice (a = 4.810, c = 6.607 Å), and is 7.6 Å thick, with its lowest 52% of atoms held and Si outermost. In rev-vdW-DF2 it had the lowest surface energy, by only 1 to 3%, of 24 endings of 6 low-index faces that aren't polar, each in its smallest cell, at chemical potentials midway between those of the film's equilibria with its two neighbouring solids. In rev-vdW-DF2's tests of this slab with Cl, CO and an adatom, a finer k-mesh than the energies' moved an energy of adsorption by up to 0.006 eV (0.5%), a wider cell (where the site was the same) by 0.01 eV (1.0%), and more held layers by 0.03 eV (2.5%), where the percentages are of those energies' mean size.", "method": "Plane-wave PAW DFT in our DFT code. rev-vdW-DF2 made the structures and vibrations, from starts that learned potentials proposed, and r²SCAN+rVV10, optB88-vdW and RPBE are single points on those structures. optB88-vdW is close kin to rev-vdW-DF2, so their agreement shows little, and RPBE has no dispersion, so it binds large fragments too weakly. A star marks what is adsorbed. Each fragment is alone in its cell on a clean face, where a film that grows is crowded and rough. Energies are electronic, with no zero-point energy unless they say so. The slab is Nb27Si60, with its lowest 45 atoms held, in a cell of 1.53 nm² by 25 Å, with a dipole correction. Its k-mesh is 2×2 shifted for structures and 3×3 shifted for energies, which are extrapolated from a Gaussian smearing of 0.2 eV. Each energy had a search for lower electronic states. rev-vdW-DF2's also tested for a magnet, and the other methods have spin only where it found one. Wavenumbers are with the slab held still, so by the reduced mass the stretch of a bond to one of its atoms is too low, by up to about half where that atom is much the lighter. Reactants and products are each at their lowest found, and apart, from runs that aren't among those timed here. For a metal complex that any cycle doses, a whole silane, H2, O2, O3 and N2O, that is only among the forms in which it lands from the gas. Free molecules and solids were relaxed in rev-vdW-DF2 too, in cells and meshes of their own, and each method has one cutoff for them and the slab. Atoms count as bonded within 1.22 times the sum of their covalent radii plus 0.1 Å, and hollows of different stacking aren't told apart.", "search": "The learned potential PET-MAD began 18 scans and 40 guesses with the bonds half made, and refined the lowest, which it also tried at 24 other places. Another learned potential climbed from 32 copies of the lowest tops. DFT tried 4 of the lowest paths, and a lower one may exist. Moves between sites and conformers are taken to be faster than the step. One calculator jumped between all these structures, which is the likely cause of any warning on its trajectory's energy.", "known_errors": ["Against 15 barriers of small molecules on Ru, Rh, Ir and NiAl, derived from measurements (three are those of functionals that match molecular beams, one of them RPBE), the mean absolute error was 0.41 eV (46% of the mean size) in rev-vdW-DF2, 0.50 (55%) in r²SCAN+rVV10, 0.35 (39%) in optB88-vdW and 0.16 (18%) in RPBE. On average rev-vdW-DF2 put the 7 from the gas 0.56 eV (77%) too low, the 5 splittings on the surface 0.29 eV (31%) too low and the 3 recombinations 0.28 eV (22%) too high. In rev-vdW-DF2, 29 differences between them of over 0.2 eV (0.87 on average) were 58% off, and 86% had the right sign. So rev-vdW-DF2 missed our pass mark (0.2 eV and 25%, with differences under 50% off and 85% right in sign). RPBE met it. Trends between faces are barely tested. No measured case had a halogen, a precursor or a large ligand, or was on Mo or a silicide.", "In all 26 whole reactions that were checked against tabulated enthalpies (of metal halides, carbonyls and RuO₄), all four methods put the way from the gaseous precursor to the film too far uphill, by a mean 1.6 to 1.9 eV a molecule (47% to 57% of the mean size). Their spread doesn't show this error, and how it's shared among the steps is unknown.", "A random 162 steps were searched again on PET-MAD alone, about three times as hard and from another seed. In rev-vdW-DF2 its top was over 0.1 eV lower (about 14% of a typical barrier) in 24, and that much higher in 11. Only 10 of the lower ones were converged saddles that lead to the products, and those were at most 0.5 eV lower.", "As a test of the program alone, VASP made r²SCAN+rVV10 single points on the same structures for 1099 steps of smaller fragments without spin. Its barriers differed from our DFT code's by a mean 0.004 eV (0.6% of their mean size), and by at most 0.03."], "outcome": "The top is a saddle that was converged on DFT's forces, with a negative curvature along its mode. DFT relaxations from its two sides gave the structures before and after it. Those could stop at 0.05 eV/Å, so either may be a shelf and no true minimum.", "top_above_the_reactants_eV": {"rev-vdW-DF2": 0.36, "r²SCAN+rVV10": 0.08, "optB88-vdW": 0.25, "RPBE": 0.33, "range": "0.28 eV, 110% of their mean size (0.28 eV without RPBE)"}, "top_above_the_free_molecule_eV": {"rev-vdW-DF2": -2.22, "r²SCAN+rVV10": -2.57, "optB88-vdW": -2.19, "RPBE": -0.52, "range": "2.05 eV, 109% of their mean size (0.38 eV without RPBE)", "signs": "agree"}, "reaction_energy_eV": {"rev-vdW-DF2": -0.66, "r²SCAN+rVV10": -0.74, "optB88-vdW": -0.6, "RPBE": -0.67, "range": "0.14 eV, 21% of their mean size (0.14 eV without RPBE)", "signs": "agree"}, "rates": {"about": "By transition-state theory, at kT/h over the highest in free energy of the top and the two sides, with no tunnelling, diffusion or count of equivalent paths. Where two fragments meet, a constant is per site, and is to be multiplied by both coverages. The adsorbate's atoms vibrate harmonically on a rigid slab, with imaginary modes and those under 50 cm⁻¹ raised to that, which understates the entropy of what is loosely bound.", "°C": [200, 300, 400], "forward": {"rev-vdW-DF2_zero_point_change_to_the_top_eV": -0.02, "rev-vdW-DF2_prefactor_over_the_top_at_300_°C_per_s": "1.2e+13", "log10_rate_constant_per_s": {"rev-vdW-DF2": [9.4, 10.0, 10.5], "r²SCAN+rVV10": [12.4, 12.5, 12.6], "optB88-vdW": [10.5, 11.0, 11.3], "RPBE": [9.7, 10.3, 10.8], "range": [3.0, 2.5, 2.1], "range_without_RPBE": [3.0, 2.5, 2.1]}}, "backward": {"rev-vdW-DF2_zero_point_change_to_the_top_eV": 0.0, "rev-vdW-DF2_prefactor_over_the_top_at_300_°C_per_s": "4.9e+12", "log10_rate_constant_per_s": {"rev-vdW-DF2": [1.8, 3.7, 5.1], "r²SCAN+rVV10": [3.9, 5.5, 6.5], "optB88-vdW": [3.6, 5.1, 6.3], "RPBE": [2.0, 3.9, 5.2], "range": [2.1, 1.8, 1.4], "range_without_RPBE": [2.1, 1.8, 1.4]}}, "from_the_gas": {"about": "Of an ideal gas that is trapped at every collision, and then either leaves or takes this step, on 15 sites a nm².", "collisions_per_site_and_s_at_10_Pa": [4900.0, 4500.0, 4100.0], "log10_chance_per_collision": {"rev-vdW-DF2": [0.0, 0.0, 0.0], "r²SCAN+rVV10": [0.0, 0.0, 0.0], "optB88-vdW": [0.0, 0.0, 0.0], "RPBE": [-0.6, -1.2, -1.7], "range": [0.6, 1.2, 1.7], "range_without_RPBE": [0.0, 0.0, 0.0]}}}, "in_rev-vdW-DF2": {"apart": {"NbCl5*": "Nb to 2 Nb and 5 Si; Cl to 1 Si (×2); Cl to 1 Nb (×2)", "NbCl4*": "Nb to 2 Nb and 5 Si; Cl to 1 Si (×2); Cl to 1 Nb (×2)", "Cl*": "Cl to 1 Nb and 1 Si"}, "along_the_path": {"before": {"eV_against_the_top_on_the_structures_mesh": -0.09, "parting_Nb1–Cl3_Å": 2.69, "bonded": "Nb to 2 Nb and 3 Si; Cl to 1 Nb (×2); Cl to 1 Si (×2)"}, "top": {"eV_against_the_top_on_the_structures_mesh": 0.0, "parting_Nb1–Cl3_Å": 3.46, "bonded": "Nb to 2 Nb and 3 Si; Cl to 1 Nb (×2); Cl to 1 Si (×2)"}, "after": {"eV_against_the_top_on_the_structures_mesh": -0.71, "parting_Nb1–Cl3_Å": 4.92, "bonded": "Nb to 2 Nb and 3 Si; Cl to 1 Nb (×2); Cl to 1 Nb and 1 Si; Cl to 1 Si"}}, "at_the_top": {"bonds_to_the_slab_Å": {"Nb1–Si(s)": [2.54, 2.6, 2.78], "Nb1–Nb(s)": [3.14, 3.44], "Cl2–Nb(s)": [2.49], "Cl3–Si(s)": [2.18], "Cl4–Nb(s)": [2.48], "Cl6–Si(s)": [2.42]}, "own_bonds_Å": {"Nb1–Cl2": 2.59, "Nb1–Cl4": 2.49, "Nb1–Cl5": 2.38, "Nb1–Cl6": 2.58}, "bader_charge_e": -1.45, "bader_charges_e": {"Nb1": 1.48, "Cl2": -0.58, "Cl3": -0.68, "Cl4": -0.56, "Cl5": -0.53, "Cl6": -0.58}, "work_function_eV": {"clean": 4.98, "with_it": 5.57}, "d_band_centre_of_the_bonded_atoms_when_clean_eV": 0.64, "largest_move_of_a_slab_atom_Å": 1.15, "wavenumbers_cm-1": "16i 52 65 73 77 85 126 142 148 172 190 208 212 245 265 271 285 340", "structure_Å": "Nb1 0.00 0.00 1.27; Cl2 -2.08 -1.44 1.80; Cl3 -2.37 2.39 2.05; Cl4 1.40 2.03 1.64; Cl5 0.07 0.05 3.64; Cl6 1.04 -2.34 1.60; Si(s) -0.28 -0.20 -1.49; Nb(s) 0.59 2.39 -0.68; Nb(s) -2.62 -1.18 -0.61; Si(s) 1.91 -0.17 -0.39; Si(s) -1.91 1.38 0.18; Si(s) 2.38 -2.71 -0.37"}}, "doubts": ["Some of these results are doubtful; see the notes after them."], "notes_on_the_results": {"doubts": ["The top moves an atom of the slab by 1.15 Å, so it doesn't simply lie on the face as that was cut.", "On PET-MAD the molecule broke as it landed in 14 of 112 tries, so it probably also has a faster way to split than this one."]}, "run_times": ["a search for a fragment's poses with the learned potential PET-MAD (93 atoms): 1,149 s on 16 vCPUs (AMD EPYC).", "a search for a step's saddles with the learned potential PET-MAD (93 atoms): 1,469 s on 16 vCPUs (AMD EPYC).", "rev-vdW-DF2 search for a saddle and its ends in our DFT code, with the learned potential PET-MAD choosing the steps, 2 runs (93 atoms): 513 to 1,046 s each on 16 vCPUs (AMD EPYC).", "rev-vdW-DF2 relaxation of a slab in our DFT code (87 atoms): 33 s on 16 vCPUs (AMD EPYC).", "rev-vdW-DF2 single point on a slab in our DFT code, with a search for lower electronic states, 3 runs (87 to 93 atoms): 16 to 344 s each on 16 vCPUs (AMD EPYC).", "r²SCAN+rVV10 single point on a slab in our DFT code, with a search for lower electronic states, 2 runs (87 to 93 atoms): 89 to 159 s each on 16 vCPUs (AMD EPYC).", "optB88-vdW single point on a slab in our DFT code, with a search for lower electronic states, 2 runs (87 to 93 atoms): 48 to 71 s each on 16 vCPUs (AMD EPYC).", "RPBE single point on a slab in our DFT code, with a search for lower electronic states, 2 runs (87 to 93 atoms): 24 to 46 s each on 16 vCPUs (AMD EPYC).", "searches for saddles and their ends with a learned potential, and not DFT (93 atoms): 19 s on one shared H100.", "rev-vdW-DF2 force constants of an adsorbate by finite differences in our DFT code (93 atoms): 537 s on 16 vCPUs (AMD EPYC)."]}